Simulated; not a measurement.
{"formula": "LaY3Cr4O12", "space_group": "Pm", "property": "band gap", "method": {"name": "HSE06, without phonons or spin–orbit coupling", "program": "dft", "known_error": "In our tests on 44 magnetic insulators of 3d metals, HSE06 missed the measured gap, mostly an edge of absorption, by 0.7 eV on average, and was usually too wide."}, "notes": ["Excitations within a partly filled d shell can absorb light far below this gap.", "Coordinates of k are in the reciprocal axes of the conventional cell.", "The remaining notes are on the crystal's structure and ground state.", "r²SCAN+U can choose the wrong magnetic order, or give one to a crystal that really has none."], "structure": {"cell": {"a": 5.317, "b": 7.621, "c": 5.53, "beta": 90.06}, "sites": [["La", "1a", 0.0008, 0, -0.0003], ["Y", "1a", 0.4741, 0, 0.5125], ["Y", "1b", 0.5067, 0.5, 0.3907], ["Y", "1b", 0.9749, 0.5, 0.8854], ["Cr", "2c", 0.4898, 0.2542, 0.9523], ["Cr", "2c", 0.9928, 0.2534, 0.4504], ["O", "1a", 0.5647, 0, 0.9167], ["O", "1a", 0.8883, 0, 0.4368], ["O", "1b", 0.0952, 0.5, 0.4832], ["O", "1b", 0.3853, 0.5, 0.9903], ["O", "2c", 0.1961, 0.209, 0.7428], ["O", "2c", 0.3006, 0.2021, 0.2573], ["O", "2c", 0.6933, 0.3063, 0.6559], ["O", "2c", 0.7929, 0.3066, 0.1527]], "relaxed_in": "r²SCAN+U (U = 1 eV on Cr)", "starting_structure": "a guess, made by putting other elements into another crystal's structure, and relaxing or resizing it with learned potentials"}, "values": {"band_gap_eV": 4.39, "gap_type": "indirect", "valence_top_at": "zone-boundary point k = (0.5, 0, −0.5)", "conduction_bottom_at": "Γ", "least_direct_gap_eV": 4.44, "least_direct_gap_at": "zone-boundary point k = (0.5, 0, −0.5)", "sizes_of_the_largest_moments_within_atomic_spheres_μB": {"Cr": 2.4}}, "ground_state": {"method": "r²SCAN+U", "program": "dft", "energy_above_hull_meV_per_atom": 13, "band_gap_eV": 2.96, "magnetic_order": "antiferromagnetic"}, "run_times": {"this_property": ["HSE06 single point with band energies (20 atoms, 32 k-points, bands at 2 k-points, spin-polarised): 77 s on 16 vCPUs (AMD EPYC)."]}}